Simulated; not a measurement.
{"formula": "Cd2TeSe", "space_group": "P-4m2", "property": "point defect", "of": {"defect": "Te on Cd's site"}, "method": {"name": "HSE06 supercell at one k-point, with the atoms held where r²SCAN+rVV10 left them after a search in PBEsol, and corrected for its size", "program": "VASP 6.6.1, with our DFT code for the band gap and the permittivities, and pydefect 0.10.1 for the correction", "known_error": "This sort of defect wasn't checked systematically, but donors' levels deeper than 0.1 eV were 0.3 eV from measured ones on average, and anion vacancies' 0.5 eV."}, "notes": ["Charges from +4 to 0 were calculated, in a supercell of 48 atoms whose images lie 11.8 Å apart. There, at one mean-value k-point, away from Γ, VASP relaxed 19 defect structures with PBEsol, and then, with r²SCAN+rVV10, the best at each charge that the defect held. A relaxation stops, often at its first step in the second functional, once it is predicted to gain under 4 meV more in the first or 8 meV in the second, and that gain is counted. One that runs out of steps may have up to 50 meV left. The size correction (after Kumagai and Oba) uses a static permittivity of 10.3 to 10.4 by axis.", "Only the nearest neighbours are listed, so longer bonds may be left out.", "The remaining notes are on the crystal's structure and ground state.", "Without spin–orbit coupling, a narrow gap in r²SCAN+rVV10 of a compound of Sb, Te, Hg or Tl can be too wide as well as too narrow.", "With spin–orbit coupling a gap in r²SCAN+rVV10 is usually too narrow, so it needn't be nearer the real one than the gap without."], "caution": "Some of these results are doubtful; see the notes after them.", "structure": {"cell": {"a": 4.47, "c": 6.284}, "sites": [["Cd", "2g", 0, 0.5, 0.2679], ["Te", "1a", 0, 0, 0], ["Se", "1c", 0.5, 0.5, 0.5]], "relaxed_in": "r²SCAN+rVV10", "starting_structure": "a calculated one from the Materials Project"}, "values": {"host_band_gap_eV": 1.35, "stable_charges": [2, 1, 0], "further_charges_may_be_stable": true, "transition_levels": [{"charges": "+2/+1", "above_valence_band_eV": 0.23, "below_conduction_band_eV": 1.13}, {"charges": "+1/0", "above_valence_band_eV": 0.49, "below_conduction_band_eV": 0.86}]}, "ground_state": {"method": "r²SCAN+rVV10", "program": "our DFT code", "energy_above_hull_meV_per_atom": 15, "magnetic_order": "none"}, "notes_on_the_results": {"notes": ["VASP then ran HSE06 on three of the defect's structures and on the perfect cell, with the atoms held. Those are the states that were stable in r²SCAN or might become so, and the hybrid hasn't tested any other charge. The valence-band top is the perfect cell's highest level, moved by r²SCAN's step from its k-point to the true top, and the gap of 1.4 eV is HSE06's by our DFT code. These values leave out spin–orbit coupling, which narrows the ground state's gap by 0.22 eV.", "As the Fermi level rises through the gap, the defect's charge goes from +2 to +1, then 0. (+2/+1) lies 0.23 eV above the valence-band top and 1.13 eV below the conduction-band bottom. (+1/0) lies 0.49 eV above the valence-band top and 0.86 eV below the conduction-band bottom. No negative state was found to be stable in the gap.", "Counting from the valence-band top, the study from r²SCAN+rVV10's energies, in the same gap, has (+2/+1) at 0.14 eV; (+1/0) at 0.49 eV.", "At a charge of +2, it has 2 Se at 2.81 Å and 2 Te at 2.87 Å, where Cd had 2 Se at 2.67 Å and 2 Te at 2.80 Å. At a charge of +1, with one unpaired electron and 85% of the atoms' spin on two Te, it has 2 Se at 2.78 Å and 2 Te at 2.85 to 3.29 Å, where Cd had 2 Se at 2.67 Å and 2 Te at 2.80 Å, and lies 0.6 Å off the site. At a charge of 0, it has 1 Se at 2.78 Å and 2 Te at 2.89 Å, where Cd had 2 Se at 2.67 Å and 2 Te at 2.80 Å (of which 1 Se is now 3.64 Å away), and lies 1.0 Å off the site.", "No run was made at a negative charge, since the search stops where PBEsol shows no level of the defect's own for more electrons, so such a state isn't ruled out. That near the valence-band top, and at so high a charge, (+2/+1) may not lie in the gap at all, given the error of the correction for the cell's size."]}, "run_times": {"this_property": ["Our DFT code, r²SCAN single point, 2 runs (4 atoms): 7 s (72 k-points) and 9 s (294 k-points) on 4 vCPUs (AMD EPYC).", "Our DFT code, r²SCAN single point with band energies, 3 runs (4 atoms, 245 k-points): from 7 s (bands at 3 k-points) to 16 s (bands at 100 k-points) on 4 vCPUs (AMD EPYC), summing to 33 s.", "Our DFT code, HSE06 single point (4 atoms, 108 k-points): 19 s on 16 vCPUs (AMD EPYC).", "Our DFT code, r²SCAN DFPT Γ-point phonons, permittivity and Born charges with their ground state (4 atoms, 245 k-points, 1,296-point k-mesh for the density and further k-points of its own for the field's response): 25 s on 16 vCPUs (AMD EPYC).", "pydefect, finite-size charge corrections, 18 runs: 2 to 3 s each on 4 vCPUs (AMD EPYC), summing to 37 s.", "Its runs, timed or not, include those on the perfect crystal, and the semilocal search for the defect's structures."]}}